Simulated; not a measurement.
{"formula": "FeNiZn2", "space_group": "P4/mmm", "property": "plasma frequency and Fermi velocity", "method": {"name": "r²SCAN", "program": "The DFT code and BoltzTraP2 26.3.1", "known_error": "In our tests on 28 metals, its plasma frequencies missed the measured ones by 13% in the median and were mostly too high, most of all in the magnets Fe and FeSn, at 1.7 and 2.6 times the measured."}, "notes": ["BoltzTraP2 interpolated the bands from 371 irreducible k-points. The sums over the Fermi surface are at 300 K, without spin–orbit coupling. The plasma frequency is Drude's, unscreened. All electrons are taken to have one mean free path λ, which isn't calculated. Correlations that make electrons heavier are left out.", "These are the figures of the magnetic order that is given, and can change much with that order.", "The remaining notes are on the crystal's structure and ground state.", "r²SCAN puts the magnetic metals Cr, Fe and Co too low in energy beside many of their compounds, so one that has been made can seem unstable, most of all where that element is among its competing phases.", "r²SCAN can give a metal moments that are too large, or that the real one lacks, and can choose the wrong order."], "caution": "The crystal's structure or ground state is in some doubt; see the notes after the results.", "structure": {"cell": {"a": 2.613, "c": 7.096}, "sites": [["Fe", "1a", 0, 0, 0], ["Ni", "1b", 0, 0, 0.5], ["Zn", "2h", 0.5, 0.5, 0.264]], "relaxed_in": "r²SCAN", "starting_structure": "a calculated one from the Alexandria database"}, "values": {"plasma_frequency_eV": 5.78, "rms_fermi_velocity_1e5_m_per_s": 6.19, "resistivity_times_mean_free_path_1e-16_ohm_m2": 10.7, "lowest_plasma_frequency_eV": 5.39, "highest_plasma_frequency_eV": 6.49, "resistivity_times_mean_free_path_along_best_axis_1e-16_ohm_m2": 9.81, "resistivity_times_mean_free_path_along_worst_axis_1e-16_ohm_m2": 11.2, "spin_polarisation_of_current_percent": 56}, "ground_state": {"method": "r²SCAN", "program": "dft", "energy_above_hull_meV_per_atom": 57, "magnetic_order": "ferromagnetic", "kind_of_order_is_decided_in_this_method": false}, "notes_on_the_results": {"notes": ["The plasma frequency is 5.39 eV in the ab plane and 6.49 along c, with a root mean square of 5.78.", "The resistivity times λ is 11.2 × 10⁻¹⁶ Ω m² in the ab plane and 9.81 along c, with a harmonic mean of 10.7.", "The mean plasma frequency is 5.11 eV for the majority spin and 2.70 eV for the minority spin, which add in squares. In these sums the two spins have 0.14 and 0.26 states per eV and atom, with root-mean-square velocities of 9.20 and 3.60 × 10⁵ m/s. With one relaxation time, the current's spin polarisation is 56%, in favour of the majority spin.", "The remaining notes are on the crystal's structure and ground state.", "The magnetic order is undecided, since the lowest states are too close to rank with confidence."]}, "run_times": {"this_property": ["r²SCAN single point with band energies, 3 runs (4 atoms, 4,332 k-points, spin-polarised): from 11 s (bands at 164 k-points) to 15 s (bands at 320 k-points) on 16 vCPUs (AMD EPYC), summing to 40 s.", "BoltzTraP2, band interpolation and Boltzmann transport, 2 runs (4 atoms, 9 bands): 17 s (164 irreducible k-points) and 18 s (371 irreducible k-points) on 4 vCPUs (AMD EPYC).", "Together these used 13 vCPU-minutes."]}}